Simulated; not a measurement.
{"formula": "YNi2Cu10", "space_group": "Fmmm", "property": "optical response and colour of a metal", "method": {"name": "r²SCAN", "program": "dft", "known_error": "In our tests on 21 metals, its reflectance near 633 nm missed the measured one by 4 percentage points in the median, but by 19 to 28 in copper, TiN and AuAl₂, and in an earlier test by 38 in VN."}, "notes": ["The spectrum is that of independent particles, without local fields or spin–orbit coupling. The free electrons' damping isn't calculated, but taken as 0.1 eV. The transitions between bands are smeared by 0.1 eV, and their lifetimes, which would smooth peaks and dips, are left out.", "A reflectance is a flat surface's at normal incidence, and the colour is that of its mirror reflection in daylight. They and ε are means over polarisations. The film is free-standing and has that mean ε, and the sunlight is AM1.5G. The sphere is far smaller than the wavelength, and a value for a range is a mean over photon energy.", "r²SCAN puts the filled d bands of Cu too high, so any transitions from them begin too low, in a true metal by some tenths of an eV.", "The lowest plasmon is taken as the first energy at which ε₁ rises through zero with an ε₂ under 2, or under 5 if that zero is sharp."], "structure": {"cell": {"a": 4.764, "b": 11.693, "c": 11.831}, "sites": [["Y", "4a", 0, 0, 0], ["Ni", "8e", 0.25, 0.25, 0], ["Cu", "8d", 0.25, 0, 0.25], ["Cu", "16m", 0, 0.1123, 0.3889], ["Cu", "16m", 0, 0.1792, 0.1749]], "relaxed_in": "r²SCAN", "starting_structure": "a calculated one from the Alexandria database"}, "values": {"unscreened_plasma_energy_of_free_electrons_eV": 4.57, "least_unscreened_plasma_energy_over_polarisations_eV": 4.12, "polarisation_of_plasmon_and_onset": "along c", "lowest_plasmon_eV": null, "interband_onset_eV": null, "reflectance_percent": {"450 nm": 59, "550 nm": 62, "633 nm": 62, "650 nm": 63}, "permittivity_at_633_nm": {"ε1": -7.8, "ε2": 17}, "interband_ε2": {"0.5 eV": 126, "0.75 eV": 63, "1 eV": 36, "1.25 eV": 26, "1.5 eV": 22, "2 eV": 17, "3 eV": 11, "5 eV": 4.9}, "plasmonic_quality_−ε1/ε2_at_633_nm": 0.46, "colour_CIELAB": {"L*": 83, "a*": -1, "b*": 3, "C*": 3}, "sunlight_absorbed_by_an_opaque_piece_percent": 31, "daylight_through_a_10_nm_film_percent": 25, "width_of_hyperbolic_range_eV": 0.0, "absorption_of_a_small_sphere_in_water_um2_per_um3": {"400 to 700 nm": 18, "700 to 1350 nm": 4.2}, "mean_interband_ε2_from_800_to_2500_nm": 47}, "ground_state": {"method": "r²SCAN", "program": "dft", "energy_above_hull_meV_per_atom": 27, "magnetic_order": "none"}, "notes_on_the_results": {"notes": ["The free electrons' plasma energy is 4.57 eV (4.1 along a, 4.5 along b and 5.0 along c). The plasmon is given for light polarised along c, where the crystal conducts best. That polarisation's ε₁ first rises through zero at 8.01 eV, but with an ε₂ of 2.0 that is too damped to count as a plasmon. With such a loss a zero counts only if its width is under a fifth of its energy, and this one's width is 2.64 eV. That polarisation has no plasmon up to 24 eV.", "For light polarised along c, the ε₂ of the transitions between bands is already over 1 at 0.3 eV, the lowest energy that is looked at, so no onset is given.", "At 633 nm, depending on the polarisation, it reflects 63% along a, 58% along b and 64% along c, a contrast of 6 points.", "The absorption of a small sphere of it in water has no strong, clear peak between 0.5 and 5 eV, but rises to 99 μm² per μm³ by 5 eV. The sphere's plasmon needs ε₁ near −3.5 and a small ε₂."]}, "run_times": {"this_property": ["r²SCAN single point with independent-particle optics (13 atoms, 360 k-points, 189 bands, k·p interpolation between the k-points): 3.0 min on 4 vCPUs (AMD EPYC)."]}}